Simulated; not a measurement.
{"material": "amorphous SiO₂/largely crystalline HfO₂ with an oxide layer of 75% V and 25% Sr", "family": "dipole layers between amorphous silica and largely crystalline hafnia", "design": {"dopant": "V", "codopant": "Sr", "share": 25}, "added_cations_1e14_per_cm2": {"Sr": 1.81, "V": 5.44}, "method": "Learned potentials made this structure. NEP89 quenched the two films, and PET-MAD relaxed them, and then, with every mass set to 25 u, melted the middle of the stack at 5000 K, held it at 3200 K for 4.5 ps, cooled it to 1400 K in 9 ps and then to 100 K, and relaxed it. r²SCAN at 500 eV (PAW, Γ point, dipole correction) then relaxed it for up to 12 steps, towards 0.12 eV/Å. Atoms tagged 0 stayed where the potentials put them, and those tagged 2 moved as one body. The undoped stacks' and crystalline oxides' values were calculated beforehand in the DFT code, with the same PAW files. A threshold shift is the vacuum step of a blank, which is the same stack with a layer of HfO₂, less this stack's.", "check_against_measurements": "This method missed its check: for six elements, differences between mean shifts were 0.32 V off, where 0.25 was allowed and predicting no change gives 0.44. That supports a large change's direction, and not its size. The other quantities are unchecked. Measured with Sr alone, in other stacks: the most negative of five caps of unknown dose (Kirsch et al., Applied Physics Letters, 2008), whose shifts were 0.25 to 0.6 V in size (Sivasubramani et al., VLSI Symposium 2007). No measured shift was compared for V.", "limits": "There is no silicon channel, gate metal or fixed charge, and the layer was put at the interface by hand. The potentials have no explicit long-range electrostatics. PET-MAD's energies favour large dipoles more than r²SCAN's do, so it probably exaggerates differences between layers. The slab's free faces can set its gap. The melt's height is fixed by an assumed volume for each oxide, which the added thickness mostly repeats.", "note": "This is one small glass. Its step scatters from glass to glass by 0.6 to 1.2 V, depending on the layer, so only the mean of many is a prediction. A state's shares are as the DFT code divides it among the atoms, and another division would give other shares.", "zero_of_the_shifts": "The blank only adds HfO₂ to HfO₂, which should shift nothing, yet its vacuum step lies 0.26 ± 0.05 V from that of the stack with no layer, for an unknown cause. So the zero of these shifts is unsure by about that much, and those from the blank were mostly more negative than the measured ones.", "threshold_shift_of_all_cells_V": {"mean": -0.378, "standard_error": 0.071, "cells": 126, "mean_from_the_stack_with_no_layer": -0.111}, "r2SCAN": {"vacuum_step_hafnia_less_silica_eV": 0.27, "slab_gap_eV": 1.889, "highest_filled_state_shares": {"O": 0.94, "Si": 0.0, "Hf": 0.05, "Sr": 0.0, "V": 0.01}, "lowest_empty_state_shares": {"O": 0.25, "Si": 0.02, "Hf": 0.0, "Sr": 0.0, "V": 0.72}, "threshold_shift_V": -1.896, "largest_force_left_eV_per_angstrom": 0.073, "dopants": {"Sr": {"effective_coordination_number": 5.41, "oxygen_bond_angstrom": 2.566, "share_of_its_oxygens_on_Si": 0.33, "share_of_its_oxygens_on_Hf": 0.42}, "V": {"effective_coordination_number": 3.96, "oxygen_bond_angstrom": 1.731, "share_of_its_oxygens_on_Si": 0.25, "share_of_its_oxygens_on_Hf": 0.54}}, "Si_O_Si_bridges": 44, "oxygens_on_one_Si": 8, "O_O_bonds": 0}, "structure_from_the_learned_potentials": {"cell_angstrom": [10.5, 10.5, 30.0], "elements": "O Si O O O O O O O O O O O Si Si Si O O Si Si O O O O Si Si O Si Si O Si O Si O O O O Si O Si Si O O O Si O O O O O Si O O O O O O O Si O Si O Si O O Si Si Si Si O O O O Hf O O O Hf O O O Hf O O Hf O O Hf Hf O O Hf O O O O Hf O O O O Hf Hf O Hf O Hf Hf O Hf O O O Hf O O Hf O O Hf O O O Hf Hf O Hf O O O O Hf Hf O O Hf O O O O O Hf O O Sr O O O Sr V O O V O V V O O O O O O O V O O V O O", "tags": "1001100011101111001100100000111001101100011111010110100111100001110011001211212221112211222111111221212222212112122211212211211122122112211122211111111111111111111111111", "positions_angstrom": [[7.468, 9.038, 11.93], [8.002, 7.991, 6.167], [7.133, 3.147, 7.538], [8.018, 6.501, 9.613], [1.211, 6.422, 10.814], [8.863, 3.274, 5.63], [6.727, 7.056, 5.78], [1.797, 2.548, 8.617], [9.506, 7.41, 12.07], [4.937, 4.833, 13.06], [3.286, 7.901, 10.068], [3.029, 1.208, 6.703], [9.895, 10.084, 12.22], [6.16, 10.039, 12.04], [9.636, 3.497, 11.782], [4.353, 5.09, 14.572], [7.755, 9.486, 5.505], [6.931, 1.698, 5.281], [4.863, 4.692, 11.449], [2.268, 10.132, 14.106], [6.109, 5.636, 7.913], [7.339, 0.576, 7.641], [10.264, 3.492, 10.292], [2.779, 5.827, 8.518], [5.842, 5.8, 6.326], [6.678, 1.872, 8.408], [9.803, 2.257, 8.086], [6.895, 0.259, 6.082], [4.548, 8.85, 9.59], [0.29, 5.342, 16.185], [0.32, 6.387, 12.18], [10.271, 7.116, 8.298], [10.006, 3.238, 6.767], [1.78, 0.493, 12.785], [5.339, 3.147, 11.247], [5.298, 10.439, 6.085], [6.022, 5.513, 10.662], [6.792, 2.433, 11.345], [10.113, 4.796, 7.213], [2.876, 5.554, 6.919], [8.895, 7.682, 8.956], [7.267, 2.018, 9.87], [7.98, 3.432, 11.926], [5.165, 9.84, 10.745], [9.036, 8.901, 11.568], [5.083, 7.424, 12.356], [8.03, 8.326, 7.751], [3.452, 5.214, 10.903], [1.516, 6.285, 6.334], [3.215, 0.46, 15.125], [0.412, 0.825, 11.987], [4.183, 9.732, 8.25], [6.71, 1.064, 12.162], [0.881, 2.665, 6.118], [4.234, 6.1, 6.195], [9.246, 8.875, 9.975], [1.075, 6.733, 13.526], [5.422, 9.792, 13.44], [2.669, 6.382, 10.05], [3.01, 3.944, 6.725], [10.464, 6.344, 6.874], [6.355, 4.455, 5.51], [4.367, 0.51, 7.288], [9.987, 4.959, 12.403], [0.558, 1.043, 10.367], [6.42, 6.349, 9.327], [2.219, 2.569, 7.037], [7.271, 3.165, 5.925], [0.357, 2.3, 9.339], [5.72, 7.79, 9.26], [9.401, 7.14, 5.868], [5.075, 1.674, 8.191], [8.975, 1.889, 19.062], [9.14, 10.082, 24.291], [3.826, 4.791, 20.122], [7.443, 10.058, 20.834], [5.64, 8.619, 22.898], [9.49, 5.594, 20.586], [2.14, 0.842, 22.711], [2.141, 3.367, 22.9], [7.391, 0.876, 24.667], [7.29, 8.626, 19.371], [5.78, 9.965, 18.954], [0.628, 6.181, 18.898], [7.39, 7.5, 23.188], [3.889, 6.127, 24.659], [1.336, 1.406, 16.649], [3.852, 3.08, 19.005], [2.141, 10.084, 24.292], [3.892, 8.935, 24.719], [9.138, 0.836, 22.708], [5.72, 0.733, 20.56], [7.404, 2.044, 21.065], [5.469, 4.296, 15.445], [0.658, 9.986, 20.282], [8.942, 7.185, 19.321], [7.515, 3.262, 19.36], [3.891, 0.876, 24.663], [2.141, 8.617, 22.9], [10.49, 8.012, 17.173], [5.641, 6.093, 22.706], [2.09, 5.998, 20.503], [3.89, 2.252, 23.192], [9.14, 3.362, 22.903], [5.641, 4.836, 24.288], [7.387, 3.686, 24.718], [3.889, 7.503, 23.189], [9.35, 6.179, 17.498], [7.389, 8.934, 24.714], [0.736, 7.676, 15.299], [3.89, 2.027, 21.008], [0.392, 3.683, 24.718], [5.691, 2.268, 19.185], [5.641, 10.085, 24.291], [9.142, 8.614, 22.9], [0.388, 6.124, 24.668], [9.241, 0.616, 20.534], [3.79, 9.956, 20.453], [9.144, 6.086, 22.707], [2.057, 0.866, 20.651], [2.135, 6.091, 22.709], [3.891, 3.686, 24.717], [2.879, 4.548, 14.974], [0.255, 8.297, 19.209], [0.39, 7.497, 23.193], [0.946, 9.581, 14.875], [5.551, 6.078, 20.562], [3.415, 9.87, 17.716], [0.391, 8.933, 24.719], [7.39, 6.127, 24.659], [6.087, 4.742, 18.268], [2.14, 4.835, 24.291], [7.389, 2.249, 23.193], [0.398, 7.313, 21.084], [3.87, 7.086, 21.175], [0.391, 2.248, 23.192], [5.64, 3.369, 22.897], [7.91, 5.361, 16.123], [7.04, 7.433, 21.01], [0.381, 1.874, 21.117], [5.643, 0.843, 22.71], [9.141, 4.834, 24.291], [0.388, 0.874, 24.663], [7.443, 2.874, 17.033], [7.634, 6.058, 13.391], [8.994, 4.63, 18.714], [10.247, 2.212, 12.57], [0.664, 4.669, 20.964], [9.445, 0.958, 16.947], [7.836, 8.362, 15.669], [2.639, 4.447, 17.772], [3.074, 8.769, 13.698], [4.754, 8.126, 13.752], [9.1, 9.686, 18.928], [2.914, 0.977, 16.836], [3.966, 8.892, 19.069], [2.462, 7.989, 19.208], [8.052, 9.979, 15.635], [5.274, 7.556, 19.047], [3.988, 2.255, 17.005], [2.455, 1.677, 18.89], [7.374, 4.814, 20.676], [7.655, 7.788, 17.292], [2.013, 5.198, 16.422], [4.4, 6.678, 14.792], [6.548, 7.861, 14.644], [6.684, 4.321, 16.717], [9.19, 7.454, 14.952], [2.36, 6.839, 16.342]]}, "structure_after_r2SCAN": {"cell_angstrom": [10.5, 10.5, 30.0], "elements": "O Si O O O O O O O O O O O Si Si Si O O Si Si O O O O Si Si O Si Si O Si O Si O O O O Si O Si Si O O O Si O O O O O Si O O O O O O O Si O Si O Si O O Si Si Si Si O O O O Hf O O O Hf O O O Hf O O Hf O O Hf Hf O O Hf O O O O Hf O O O O Hf Hf O Hf O Hf Hf O Hf O O O Hf O O Hf O O Hf O O O Hf Hf O Hf O O O O Hf Hf O O Hf O O O O O Hf O O Sr O O O Sr V O O V O V V O O O O O O O V O O V O O", "tags": "1001100011101111001100100000111001101100011111010110100111100001110011001211212221112211222111111221212222212112122211212211211122122112211122211111111111111111111111111", "positions_angstrom": [[7.421, 9.095, 11.851], [8.002, 7.991, 6.167], [7.133, 3.147, 7.538], [8.007, 6.507, 9.603], [1.174, 6.461, 10.804], [8.863, 3.274, 5.63], [6.727, 7.056, 5.78], [1.797, 2.548, 8.617], [9.453, 7.439, 12.055], [4.872, 4.859, 13.0], [3.261, 7.914, 10.039], [3.029, 1.208, 6.703], [9.833, 10.126, 12.196], [6.119, 10.079, 12.027], [9.604, 3.537, 11.744], [4.276, 5.113, 14.504], [7.755, 9.486, 5.505], [6.931, 1.698, 5.281], [4.818, 4.709, 11.403], [2.217, 10.165, 14.068], [6.109, 5.636, 7.913], [7.339, 0.576, 7.641], [10.254, 3.525, 10.262], [2.779, 5.827, 8.518], [5.842, 5.8, 6.326], [6.678, 1.872, 8.408], [9.803, 2.257, 8.086], [6.895, 0.259, 6.082], [4.533, 8.861, 9.595], [0.182, 5.408, 16.115], [0.27, 6.43, 12.17], [10.271, 7.116, 8.298], [10.006, 3.238, 6.767], [1.735, 0.532, 12.746], [5.305, 3.169, 11.182], [5.298, 10.439, 6.085], [5.972, 5.532, 10.625], [6.756, 2.46, 11.325], [10.113, 4.796, 7.213], [2.876, 5.554, 6.919], [8.895, 7.682, 8.956], [7.263, 2.009, 9.868], [7.946, 3.467, 11.883], [5.123, 9.881, 10.728], [8.992, 8.925, 11.549], [4.979, 7.454, 12.29], [8.03, 8.326, 7.751], [3.396, 5.214, 10.875], [1.516, 6.285, 6.334], [3.123, 0.51, 15.098], [0.361, 0.853, 11.971], [4.183, 9.732, 8.25], [6.655, 1.111, 12.163], [0.881, 2.665, 6.118], [4.234, 6.1, 6.195], [9.25, 8.884, 9.958], [1.013, 6.772, 13.517], [5.386, 9.81, 13.415], [2.632, 6.401, 10.044], [3.01, 3.944, 6.725], [10.464, 6.344, 6.874], [6.355, 4.455, 5.51], [4.367, 0.51, 7.288], [9.951, 4.989, 12.375], [0.522, 1.06, 10.351], [6.409, 6.372, 9.321], [2.219, 2.569, 7.037], [7.271, 3.165, 5.925], [0.351, 2.316, 9.336], [5.716, 7.814, 9.251], [9.401, 7.14, 5.868], [5.075, 1.674, 8.191], [8.748, 1.964, 19.046], [8.897, 10.189, 24.252], [3.604, 4.896, 20.051], [7.224, 10.147, 20.787], [5.397, 8.726, 22.859], [9.23, 5.705, 20.583], [1.897, 0.949, 22.672], [1.898, 3.474, 22.861], [7.147, 0.983, 24.628], [7.077, 8.721, 19.326], [5.554, 10.043, 18.927], [0.431, 6.257, 18.842], [7.146, 7.607, 23.149], [3.645, 6.234, 24.62], [1.149, 1.426, 16.559], [3.631, 3.149, 18.971], [1.897, 10.191, 24.254], [3.648, 9.041, 24.68], [8.895, 0.943, 22.67], [5.496, 0.819, 20.524], [7.16, 2.136, 21.029], [5.415, 4.303, 15.329], [0.44, 10.08, 20.236], [8.728, 7.258, 19.252], [7.292, 3.337, 19.336], [3.647, 0.983, 24.624], [1.897, 8.724, 22.862], [10.334, 8.086, 17.124], [5.398, 6.2, 22.667], [1.853, 6.086, 20.478], [3.647, 2.358, 23.153], [8.897, 3.469, 22.864], [5.397, 4.943, 24.249], [7.144, 3.793, 24.679], [3.645, 7.61, 23.151], [9.24, 6.195, 17.496], [7.146, 9.041, 24.676], [0.615, 7.727, 15.298], [3.656, 2.132, 20.956], [0.148, 3.79, 24.679], [5.472, 2.356, 19.136], [5.398, 10.192, 24.252], [8.898, 8.72, 22.861], [0.144, 6.231, 24.629], [9.029, 0.7, 20.512], [3.556, 10.05, 20.412], [8.9, 6.193, 22.668], [1.827, 0.959, 20.616], [1.891, 6.198, 22.67], [3.648, 3.793, 24.679], [2.801, 4.571, 14.89], [0.038, 8.392, 19.171], [0.146, 7.604, 23.154], [0.884, 9.597, 14.796], [5.303, 6.186, 20.548], [3.211, 9.939, 17.672], [0.148, 9.04, 24.68], [7.146, 6.234, 24.62], [5.946, 4.801, 18.137], [1.896, 4.942, 24.252], [7.146, 2.356, 23.154], [0.147, 7.408, 21.032], [3.631, 7.204, 21.124], [0.147, 2.355, 23.153], [5.397, 3.475, 22.858], [7.845, 5.358, 16.063], [6.822, 7.522, 20.954], [0.152, 1.965, 21.071], [5.4, 0.949, 22.672], [8.897, 4.941, 24.253], [0.145, 0.981, 24.624], [7.296, 2.867, 16.98], [7.621, 5.956, 13.536], [8.797, 4.688, 18.702], [10.2, 2.249, 12.533], [0.405, 4.778, 20.936], [9.244, 1.036, 16.947], [7.73, 8.418, 15.601], [2.474, 4.528, 17.701], [3.036, 8.825, 13.62], [4.698, 8.14, 13.699], [8.887, 9.766, 18.891], [2.733, 1.037, 16.797], [3.741, 8.963, 19.041], [2.224, 8.083, 19.175], [7.966, 10.032, 15.523], [5.039, 7.636, 18.988], [3.782, 2.337, 16.975], [2.227, 1.758, 18.837], [7.115, 4.903, 20.625], [7.478, 7.878, 17.21], [1.904, 5.241, 16.32], [4.335, 6.698, 14.746], [6.481, 7.864, 14.545], [6.583, 4.327, 16.642], [9.083, 7.497, 14.899], [2.262, 6.884, 16.272]]}, "run_times": ["melt and quench of 2 cells with the learned potential PET-MAD, 64 runs (169 atoms): 2,301 to 7,429 s each on 4 vCPUs (AMD EPYC, Intel Xeon).", "r²SCAN relaxation, 128 runs (169 atoms): 111 to 795 s each on 16 vCPUs (AMD EPYC, Intel Xeon).", "HSE06 single point, 4 runs (169 atoms): 723 to 1,147 s each on 16 vCPUs (AMD EPYC, Intel Xeon)."]}